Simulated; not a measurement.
{"formula": "Cu2MnAl", "space_group": "Fm-3m", "property": "surface energy and work function", "of": {"face": "(1 1 1)", "terminations": ["Mn, with Cu at 0.85 Å beneath it as cut", "Cu, with Al at 0.85 Å beneath it as cut"]}, "method": {"name": "r²SCAN on a slab", "program": "dft", "known_error": "In our r²SCAN tests on four faces of Fe and Ni, work functions were 0.25 to 1.0 eV too low, and Fe's mean surface energy matched measurement; other magnets' are untested."}, "notes": ["Those differ slightly, which adds to the error of any difference between the runs, and can by itself fail a check.", "The slab was started in the crystal's magnetic order, and no other was tried at the face.", "The surface stress is rough: in our test on one face of a metal, it went from 0.8 to 1.9 N/m with the mesh and the thickness.", "The moments are sizes, for each element's outermost atoms, however deep those lie. Each is within a sphere whose radius is about 0.4 of its atom's shortest bond, so a change in that bond at the face changes the value by that alone.", "The cut breaks 26.5 Cu–Mn (2.56 Å), 19.9 Cu–Cu (2.95 Å), 19.9 Mn–Al (2.95 Å) and 13.2 Cu–Al (2.56 Å) bonds per nm², for the two new faces together.", "The slab's two sides differ, so its energy and stress are their means, and any pair of numbers is in the order of the terminations.", "The slab is bare and stoichiometric. A learned potential (PET-OMat) chose its cut and starting positions, from which r²SCAN relaxed it, with its middle held. A reconstruction may have been missed, and no other thickness was tried.", "The remaining notes are on the crystal's structure and ground state.", "r²SCAN can give a metal moments that are too large, or that the real one lacks, and can choose the wrong order."], "structure": {"cell": {"a": 5.907}, "sites": [["Cu", "8c", 0.25, 0.25, 0.25], ["Mn", "4a", 0, 0, 0], ["Al", "4b", 0.5, 0.5, 0.5]], "relaxed_in": "r²SCAN", "starting_structure": "a measured one from the Crystallography Open Database", "slab": {"atoms": 12, "thickness_A": 10.2, "surface_cell": {"a": 4.18, "b": 4.18, "gamma": 120.0}}}, "values": {"mean_surface_energy_J_per_m2": 1.83, "work_function_eV": [3.52, 4.04], "mean_tensile_surface_stress_averaged_over_directions_N_per_m": 1.3, "outer_atoms_move_out_from_slab_middle_A": [{"Mn": -0.04}, {"Cu": -0.21}], "moment_within_spheres_of_topmost_atoms_μB": [{"Mn": 4.08}, {"Mn": 3.63}], "their_moment_within_spheres_in_the_crystal_μB": [{"Mn": 3.73}, {"Mn": 3.73}]}, "ground_state": {"method": "r²SCAN", "program": "dft", "energy_above_hull_meV_per_atom": 0, "magnetic_order": "ferromagnetic"}, "notes_on_the_results": {"notes": ["Another cut of this face gives 1.87 J/m², as the mean of its two sides.", "Another cut of this face gives 1.89 J/m²."]}, "run_times": {"this_property": ["The learned potential PET-OMat, first guess at the structure, which DFT may not use (4 atoms): 6 s on 4 vCPUs (AMD EPYC).", "The learned potential PET-OMat, screening and relaxations of candidate slabs, 3 runs (at most 96 atoms): from 20 s (1 face) to 90 s (7 faces) on 16 vCPUs, summing to 2.3 min.", "r²SCAN relaxation in a fixed cell, 6 runs (spin-polarised, cell with vacuum): from 20 s (12 atoms, 81 k-points, 4 steps) to 2.5 min (24 atoms, 45 k-points, 5 steps) on 16 vCPUs (AMD EPYC), summing to 5.8 min.", "r²SCAN single point, 7 runs (spin-polarised): from 18 s (12 atoms, 169 k-points, cell with vacuum) to 2.2 min (24 atoms, 104 k-points, cell with vacuum) on 16 vCPUs (AMD EPYC), summing to 8.2 min.", "r²SCAN single point, 3 runs (4 atoms, spin-polarised): from 52 s (3,380 k-points) to 1.7 min (4,160 k-points) on 4 vCPUs, summing to 3.6 min.", "r²SCAN single point (16 atoms, 169 k-points, spin-polarised, cell with vacuum): 58 s on 16 vCPUs (AMD EPYC).", "Together these used 4.9 vCPU-hours.", "These runs were for 6 cuts of its faces together."]}}